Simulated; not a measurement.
{"formula": "Ti6InGa", "space_group": "Pm-3", "property": "a calculation that gave no result", "of": {"calculation": "the spins' linear response", "settings": {"transition": "Néel", "functional": "r2SCAN"}}, "method": {"name": "the spins' linear response, for the crystal as relaxed in r²SCAN", "program": "dft"}, "notes": ["The remaining notes are on the crystal's structure and ground state.", "r²SCAN can give a metal moments that are too large, or that the real one lacks, and can choose the wrong order."], "structure": {"cell": {"a": 5.158}, "sites": [["Ti", "6f", 0.2546, 0, 0.5], ["In", "1a", 0, 0, 0], ["Ga", "1b", 0.5, 0.5, 0.5]], "relaxed_in": "r²SCAN", "starting_structure": "a calculated one from the Open Quantum Materials Database"}, "ground_state": {"method": "r²SCAN", "program": "dft", "energy_above_hull_meV_per_atom": 28, "magnetic_order": "antiferromagnetic"}, "notes_on_the_results": {"notes": ["The calculation in r²SCAN gave no ordering temperature. The response couldn't be completed, as happens where a moment dies on the finer mesh or the state is unstable, so there are no values."]}, "run_times": {"this_calculation": ["r²SCAN single point (16 atoms, 54 k-points, spin-polarised, light settings): 26 s on 4 vCPUs (AMD EPYC).", "r²SCAN single point with exchange couplings, stopped by an error (16 atoms, 432 k-points, spin-polarised): 37 min on 16 vCPUs (AMD EPYC).", "Together these used 10 vCPU-hours."]}}